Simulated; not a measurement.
{"formula": "AgUNbO6", "space_group": "P-31c", "property": "spin–orbit splittings at the band edges", "method": {"name": "r²SCAN with spin–orbit coupling", "program": "dft", "known_error": "In our tests on 11 semiconductors with no atom heavier than tellurium, r²SCAN's split-off energies were typically 5% under the measured ones (in Carrier and Wei, arXiv:cond-mat/0403409), while its gaps are usually too narrow, and its spin splittings have had only one test against measurement (Sakano et al., arXiv:1205.3005)."}, "notes": ["The bands, and so the gap, were made self-consistent with spin–orbit coupling, with no atom moved.", "The crystal has an inversion, which with time reversal keeps every level twofold, so no band's spins are split.", "The remaining notes are on the crystal's structure and ground state.", "Where empty 5f levels set the gap, that in r²SCAN can be far narrower than a hybrid functional's, and we haven't tested it against measurement.", "With spin–orbit coupling a gap in r²SCAN is usually too narrow, so it needn't be nearer the real one than the gap without."], "values": {"r²SCAN_gap_without_the_coupling_eV": 1.35, "r²SCAN_gap_with_the_coupling_eV": 1.2, "valence_top_at": "M", "conduction_bottom_at": "Γ", "valence_spin_splitting_meV": 0, "valence_spin_splitting_coefficient_α_eV_Å": 0, "conduction_spin_splitting_meV": 0, "conduction_spin_splitting_coefficient_α_eV_Å": 0}, "structure": {"cell": {"a": 5.545, "c": 9.662}, "sites": [["Ag", "2b", 0, 0, 0], ["U", "2c", "1/3", "2/3", 0.25], ["Nb", "2d", "2/3", "1/3", 0.25], ["O", "12i", 0.0118, 0.3803, 0.6408]], "relaxed_in": "r²SCAN", "starting_structure": "a calculated one from the Alexandria database"}, "ground_state": {"method": "r²SCAN", "program": "dft", "energy_above_hull_meV_per_atom": 53, "magnetic_order": "none"}, "notes_on_the_results": {"notes": ["Without the coupling, neither edge is a threefold level that lies clear of the other bands, so no split-off energy is given."]}, "run_times": {"this_property": ["r²SCAN+SOC single point with band energies (18 atoms, 48 k-points, with a search for the band edges over many further k-points): 9 s on 16 vCPUs (AMD EPYC)."]}}